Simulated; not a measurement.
{"formula": "Hf3ZrO8", "space_group": "I-42m", "property": "second-order optical susceptibility", "method": {"name": "r²SCAN perturbation theory to third order, for the electrons at low frequency with the ions held", "program": "The DFT code, with our own scripts for the figures over directions", "known_error": "In our tests on 17 crystals with gaps over 1.5 eV in r²SCAN, a main entry was typically 15% from the one measured with infrared light and at worst 3 times it, in NaNO₂, and small entries were far rougher."}, "notes": ["The response has local fields but no excitons, and keeps r²SCAN's own gap, which is about 5.1 eV on its k-mesh, though a mesh can miss the band edges.", "d is half of χ⁽²⁾, in Voigt's notation with x, y and z along a, b and c. Symmetry, and Kleinman's at low frequency, gives the entries that aren't listed, and all change sign in the inverted crystal.", "A powder's d is Kurtz and Perry's root mean square over orientations, which ignores phase matching. The largest d is a size, without its sign.", "Miller's ratio is the powder's d over the cube of the mean linear susceptibility.", "A direction in square brackets is a lattice vector's.", "The values leave out spin–orbit coupling.", "The remaining notes are on the crystal's structure and ground state.", "The gap in r²SCAN is typically 20 to 30% too narrow, by our tests."], "structure": {"cell": {"a": 5.067, "c": 10.419}, "sites": [["Hf", "2a", 0, 0, 0], ["Hf", "4d", 0, 0.5, 0.25], ["Zr", "2b", 0, 0, 0.5], ["O", "8i", 0.2487, 0.2487, 0.0985], ["O", "8i", 0.2498, 0.2498, 0.3478]], "relaxed_in": "r²SCAN", "starting_structure": "an ordered model of a disordered alloy, made by putting other elements into a structure from the Materials Project or the Crystallography Open Database and relaxing it with the learned potential PET-OMat"}, "values": {"powder_d_pm_per_V": 0.41, "largest_d_with_pump_and_harmonic_polarised_alike_pm_per_V": 0.57, "light_polarised_for_that_d": "along [221]", "d_pm_per_V": {"d14": 0.49}, "refractive_indices_for_light_polarised": {"across c": 2.232, "along c": 2.117}, "miller_ratio_pm_per_V": 0.007}, "ground_state": {"method": "r²SCAN", "program": "dft", "energy_above_hull_meV_per_atom": 43, "magnetic_order": "none"}, "run_times": {"this_property": ["r²SCAN DFPT Raman tensors and χ⁽²⁾ with their ground state (12 atoms, 3×3×3 k-mesh, 4×4×4 k-mesh for the density and further k-points of its own for the field's response): 5 s on one H100 GPU."]}}